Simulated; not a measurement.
{"subject": "Diffusion of one Ru adatom on Ag(111) under 1.5% of biaxial compression", "series": ["Adatoms on Ag(111) under 1.5% of biaxial compression, in which the adatom changes", "Ru adatoms on Ag(111), under strain, in which the biaxial strain changes"], "substrate": "The cell has Ag₆₄ and one adatom, in 11.36 × 11.36 Å at 60°, and is 22.6 Å high. It was cut from the fcc crystal (a = 4.077 Å in r²SCAN+rVV10), with close-packed rows along x, and its lowest 32 atoms are held. The clean slab was relaxed in each semilocal method, also from one random shake, which found nothing lower by over 0.02 eV. No other reconstruction was tried, whatever the real face does.", "method": {"r²SCAN+rVV10": "Plane-wave PAW in the DFT code, with a cutoff of 450 eV (the middle of a smooth one), 3 × 3 k-points centred on Γ, Gaussian smearing of 0.15 eV extrapolated to zero, and a dipole correction. Spin is collinear, with a free moment. Each site and saddle is converged to 0.03 eV/Å on DFT's own forces, and each saddle's DFT curvature along its path is negative or nearly zero, unless a doubt says otherwise. Forces had an SCF tolerance of 1e-6 eV an atom, which is looser than the default. Each energy had the default, and the program's search for lower electronic states.", "PBEsol": "Converged in the same way at its own lattice constant (-0.6%), with a cutoff of 420 eV. Its points began at r²SCAN+rVV10's, and it had no search of its own for other sites or paths.", "RPBE": "Converged in the same way at its own lattice constant (+3.3%), with a cutoff of 420 eV. Its points began at r²SCAN+rVV10's, and it had no search of its own for other sites or paths.", "search": "The learned potential PET-MAD-S v1.6.0 and then PET-OMat-S v1.0.0, corrected to this case's 10 r²SCAN+rVV10 points, proposed the structures. From 6 unlike places it found 2 sites and traced 1 path between sites, and 4 exchanges with one surface atom, of which DFT followed the lowest if it came within about 0.6 eV of the hops. Every energy here is DFT's, but which sites a saddle joins, and the stability of each point in other directions, rest on that corrected potential. An exchange that DFT didn't follow can still end far below the adatom's lowest site.", "left_out": "The energies have no zero-point or thermal part, and no spin–orbit coupling. The cell is neutral, and the surface has no defects but those named."}, "known_errors": ["No measurement on a strained, capped, alloyed or partly covered metal was compared. Against 87 measured barriers on flat faces, mostly of metals, r²SCAN+rVV10's median error is 26% (0.08 eV), more often too high than too low, which misses our mark of 20%. Between cases that share an adatom or a substrate and differ by over 0.1 eV, it has the right order in 169 of 186 pairs, with a mean error of 47% of the mean difference. The measurements have errors too, and those of different laboratories sometimes differ severalfold. On the 67 that all three have, the median errors are 25% in r²SCAN+rVV10, 26% in PBEsol and 19% in RPBE.", "Against 26 measured adsorption energies of metal atoms, nearly all on metals, r²SCAN+rVV10's median error is 26% (0.53 eV; always guessing the measured median gives 15%), and it binds too strongly in 21. That misses our mark of 10%.", "A harder search from other starts, begun on another potential, was made for 24 random cases of this sort. It changed none of 31 barriers by over 0.03 eV, and 2 more had a value in only one of the searches. Rearranged structures are only met by chance, and it met one over 0.1 eV below the usual search's lowest in 1 of those cases. In one its lowest site was 1.6 eV (20%) higher.", "In 15 random cases on flat metals, two more layers with a finer k-mesh and more vacuum changed barriers by a mean of 0.01 eV (2% of their mean size) and at most 0.03 eV, and adsorption energies by a mean of 0.04 eV (1% or less of their mean size) and at most 0.14 eV. In 1 case the larger cell gave no barrier. In one more the two cells' lowest sites were unlike structures, 2.8 eV apart.", "In 11 random cases on flat metals, a wider cell changed barriers by a mean of 0.01 eV (3% of their mean size) and at most 0.07 eV, and adsorption energies by a mean of 0.04 eV (1% of their mean size) and at most 0.11 eV. In one more the two cells' lowest sites were unlike structures, 1.1 eV apart."], "meanings": "An adsorption energy is from the clean slab and the free atom, and is negative where the atom binds. A barrier for hopping is the highest saddle on the lowest route that was found from the adatom's lowest site to a copy of it, less that site's energy. A structure counts as rearranged, and not as a site, if an atom of the slab has left its place, or if the adatom lies over 2 Å below where it would touch the slab from above (by covalent radii).", "energies_eV": {"barrier for hopping, in the easiest direction": {"r²SCAN+rVV10": 0.032, "PBEsol": 0.026, "RPBE": 0.011}, "adsorption energy": {"r²SCAN+rVV10": -2.614, "PBEsol": -3.034, "RPBE": -1.913}}, "agreement_between_methods": ["The barrier for hopping spans 0.021 eV among these 3 methods, or 91% of their mean size.", "The adsorption energy spans 1.121 eV among these 3 methods, or 44% of their mean size.", "They agree on the sign of each energy that more than one of them gives."], "rates_per_second": {"about": "At 25, 100, 250 and 400 °C, for crossing one copy of that saddle from the site that its barrier counts from, by transition-state theory with no tunnelling or recrossing. Every method takes r²SCAN+rVV10's prefactors, which treat the adatom alone, on a held slab, as a quantum harmonic oscillator. The prefactors haven't been checked against measurements, and an error of 0.1 eV in a barrier changes a rate 49-fold at 25 °C and 5.6-fold at 400 °C.", "hopping, in the easiest direction": {"prefactor": "1.6e12, 1.6e12, 1.6e12, 1.6e12 (from vibrations of 2.1, 2.1 and 4.2 THz at the site, and 2.7 and 4.2 THz across the saddle)", "note": "The barrier is under 3 kT from 25 °C in r²SCAN+rVV10, PBEsol and RPBE. The motion is then no longer by separate hops, and the rate is only a scale.", "r²SCAN+rVV10": "4.6e11, 5.9e11, 7.9e11, 9.2e11", "PBEsol": "5.8e11, 7.1e11, 9.0e11, 1.0e12", "RPBE": "1.0e12, 1.1e12, 1.3e12, 1.3e12", "fastest_over_slowest": "2.3, 1.9, 1.6, 1.4"}}, "routes_in_r²SCAN+rVV10": {"barrier for hopping, in the easiest direction": "Routes of this height span the whole plane. On the corrected potential one of them has 2 moves, of 1.6 and 1.6 Å, and advances by (-1.4, 2.5) Å."}, "sites_and_saddles_in_r²SCAN+rVV10": {"lowest site": {"place": "an fcc hollow (above no atom of the second layer)", "nearest_neighbours_A": "3 Ag at 2.68", "height_over_the_clean_slab's_outermost_atom_A": 2.02, "most_displaced_atom_of_the_slab": "Ag, by 0.08 Å", "adatom's_Bader_charge_e": 0.17, "adatom's_Hirshfeld_moment_muB": 2.85, "cell's_moment_muB": 2.89, "change_in_the_work_function_eV": -0.41, "atoms_around_the_adatom_A": "Ru 0.00 0.00 0.00; Ag 0.00 1.69 -2.07; Ag 1.47 -0.85 -2.07; Ag -1.47 -0.85 -2.07; Ag 2.83 1.63 -1.98; Ag -2.83 1.63 -1.98; Ag 0.00 -3.27 -1.98"}, "saddle of the hop": {"energy_over_the_lowest_site_eV": 0.032, "place": "0.3 Å from a bridge", "nearest_neighbours_A": "2 Ag at 2.63, 1 Ag at 2.86", "height_over_the_clean_slab's_outermost_atom_A": 2.01, "most_displaced_atom_of_the_slab": "Ag, by 0.16 Å", "adatom's_Bader_charge_e": 0.16, "adatom's_Hirshfeld_moment_muB": 2.81, "cell's_moment_muB": 2.82, "change_in_the_work_function_eV": -0.4, "adatom's_rough_share_of_the_motion_along_the_path": 0.84, "atoms_around_the_adatom_A": "Ru 0.00 0.00 0.00; Ag -1.52 0.29 -2.13; Ag 1.52 0.29 -2.13; Ag 0.00 -2.14 -1.89; Ag 0.00 2.66 -1.88; Ag -2.85 -2.19 -2.00; Ag 2.85 -2.19 -2.00"}, "other site 1": {"energy_over_the_lowest_site_eV": 0.012, "place": "an hcp hollow (above an atom of the second layer)", "nearest_neighbours_A": "3 Ag at 2.68", "height_over_the_clean_slab's_outermost_atom_A": 2.04, "most_displaced_atom_of_the_slab": "Ag, by 0.07 Å", "adatom's_Bader_charge_e": 0.18, "adatom's_Hirshfeld_moment_muB": 2.86, "cell's_moment_muB": 2.89, "change_in_the_work_function_eV": -0.42, "atoms_around_the_adatom_A": "Ru 0.00 0.00 0.00; Ag -1.46 0.84 -2.09; Ag 1.46 0.84 -2.09; Ag 0.00 -1.69 -2.08; Ag 0.00 3.27 -2.01; Ag -2.83 -1.64 -2.02; Ag 2.83 -1.64 -2.01"}}, "clean_surface": {"work_function_eV": {"r²SCAN+rVV10": 4.55, "PBEsol": 4.66, "RPBE": 4.27}, "top_layer's_d_band_centre_from_the_Fermi_level_eV": {"r²SCAN+rVV10": {"Ag": -4.51}}}, "free_atom": {"moment_muB": {"r²SCAN+rVV10": 4.0, "PBEsol": 4.0, "RPBE": 4.0}}, "run_times": ["r²SCAN+rVV10 relaxation of a bulk metal in the DFT code (1 atoms): 8 s on 8 vCPUs (AMD EPYC).", "r²SCAN+rVV10 relaxation of a clean slab (64 atoms): 290 s on 16 vCPUs (AMD EPYC).", "search for sites and paths on the learned potential PET-MAD-S v1.6.0 (65 atoms): 252 s on 8 vCPUs (Intel Xeon).", "r²SCAN+rVV10 single points that steer the search in the DFT code, 3 runs (65 atoms): 94 to 351 s each on 16 vCPUs (AMD EPYC, AMD EPYC 9755).", "search for sites and paths on the learned potential PET-OMat-S v1.0.0, corrected to the DFT points so far, 3 runs (65 atoms): 134 to 206 s each on 8 vCPUs (AMD EPYC, Intel Xeon).", "r²SCAN+rVV10 points that settle a minimum, and its search for lower states, in the DFT code, 2 runs (65 atoms): 792 to 1,024 s each on 16 vCPUs (Intel Xeon).", "r²SCAN+rVV10 points that settle a saddle, and its search for lower states, in the DFT code (65 atoms): 760 s on 16 vCPUs (Intel Xeon).", "r²SCAN+rVV10 single point of a clean slab, with the search for lower states, in the DFT code (64 atoms): 331 s on 16 vCPUs (AMD EPYC).", "r²SCAN+rVV10 states of a free atom in the DFT code (1 atoms): 40 s on 8 vCPUs (AMD EPYC).", "r²SCAN+rVV10 single points for the adatom's vibrations in the DFT code, 2 runs (65 atoms): 835 to 956 s each on 16 vCPUs (AMD EPYC, Intel Xeon).", "PBEsol relaxation of a bulk metal in the DFT code (1 atoms): 8 s on 8 vCPUs (AMD EPYC).", "PBEsol relaxation of a clean slab, 2 runs (64 atoms): 42 to 643 s each on 16 vCPUs (Intel Xeon).", "PBEsol single point of a clean slab, with the search for lower states, in the DFT code (64 atoms): 177 s on 16 vCPUs (AMD EPYC).", "PBEsol states of a free atom in the DFT code (1 atoms): 14 s on 8 vCPUs (AMD EPYC).", "PBEsol points that settle a minimum, and its search for lower states, in the DFT code, 2 runs (65 atoms): 284 to 310 s each on 16 vCPUs (AMD EPYC, Intel Xeon).", "PBEsol points that settle a saddle, and its search for lower states, in the DFT code (65 atoms): 452 s on 16 vCPUs (Intel Xeon).", "RPBE relaxation of a bulk metal in the DFT code (1 atoms): 8 s on 8 vCPUs (AMD EPYC).", "RPBE relaxation of a clean slab, 2 runs (64 atoms): 30 to 497 s each on 16 vCPUs (AMD EPYC 9755).", "RPBE single point of a clean slab, with the search for lower states, in the DFT code (64 atoms): 641 s on 16 vCPUs (Intel Xeon).", "RPBE states of a free atom in the DFT code (1 atoms): 16 s on 8 vCPUs (AMD EPYC).", "RPBE points that settle a minimum, and its search for lower states, in the DFT code, 2 runs (65 atoms): 311 to 344 s each on 16 vCPUs (AMD EPYC, Intel Xeon).", "RPBE points that settle a saddle, and its search for lower states, in the DFT code (65 atoms): 722 s on 16 vCPUs (AMD EPYC)."]}